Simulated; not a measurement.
{"formula": "Sr6ZrO8", "space_group": "Fm-3m", "property": "large polarons", "method": {"name": "r²SCAN, by Fröhlich's model and Feynman's solution of it, from the band masses, the Born charges and the vibrations at Γ", "program": "dft", "known_error": "In our tests on six simple semiconductors and halides, the electrons' coupling lay within 20% of the value that follows from measurements in five (listed by Devreese, arXiv:cond-mat/0004497) and was half of it in CuCl (whose measured phonon we took from memory), and holes, edges of d or f bands and compounds of Pb, Bi or Po weren't tested."}, "notes": ["Masses are in electron masses, at the polar phonons' energy from each band edge, and α is the Fröhlich coupling. The model leaves out short-range forces, which can trap a carrier whatever its α.", "The remaining notes are on the crystal's structure and ground state.", "The gap in r²SCAN is typically 20 to 30% too narrow, by our tests."], "values": {"electron_frohlich_coupling": 2.5, "electron_polaron_binding_meV": 159, "electron_polaron_mass_m_e": 0.95, "hole_frohlich_coupling": null, "hole_polaron_binding_meV": null, "hole_polaron_mass_m_e": null, "mean_longitudinal_polar_phonon_meV": 61}, "structure": {"cell": {"a": 10.145}, "sites": [["Sr", "24d", 0, 0.25, 0.25], ["Zr", "4a", 0, 0, 0], ["O", "8c", 0.25, 0.25, 0.25], ["O", "24e", 0.211, 0, 0]], "relaxed_in": "r²SCAN", "starting_structure": "a calculated one from the Alexandria database"}, "ground_state": {"method": "r²SCAN", "program": "dft", "energy_above_hull_meV_per_atom": 19, "magnetic_order": "none"}, "notes_on_the_results": {"notes": ["ε∞ is 3.39 and ε₀ is 13.7, and 1/ε∞ − 1/ε₀, as a mean over directions, is 0.222. The longitudinal polar modes that screen most lie at about 65 meV.", "Electrons, at Γ: the conductivity mass is 0.58, and α uses ⟨√m⟩² = 0.57. Summed over the polar modes, α is 2.50, and with a mean phonon of 61 meV the length √(ħ/2mω) is 10.5 Å. The polaron is bound by 159 meV, and its mass is 0.95.", "Holes, at X: the conductivity mass is 1.4, and α uses ⟨√m⟩² = 1.9, over 2 bands. Summed over the polar modes, α is 4.64, and with a mean phonon of 61 meV the length √(ħ/2mω) is 5.6 Å. The polaron is bound by 305 meV, and its mass is 6.3. With the band's anisotropy, the coupling is taken to add to the polaron's mass as α = 5.28 would in a round band. The bands' mixing, which is left out, would make the polaron heavier. By direction and band, the masses run from about 0.90 to 34 or more, so one mass stands for them only roughly. So heavy a carrier, with so short a length, may really be a small polaron, which this model doesn't describe. None of these numbers for the holes counts as a value, since in r²SCAN another valley, or a flat stretch of the band, lies within 0.05 eV of their edge, and the model leaves that out."]}, "run_times": {"this_property": ["r²SCAN DFPT Γ-point phonons, permittivity and Born charges with their ground state (15 atoms, 4×4×4 k-mesh): 3.3 min on 16 vCPUs (Intel Xeon).", "r²SCAN single point with band energies, 3 runs (15 atoms, 4×4×4 k-mesh): from 7 s (bands at 2 k-points) to 26 s (bands at 49 k-points) on 4 vCPUs, summing to 42 s.", "r²SCAN single point with band energies (15 atoms, 4×4×4 k-mesh, bands at 56 k-points): 7 s on 16 vCPUs (Intel Xeon).", "Together these used 58 vCPU-minutes."]}}